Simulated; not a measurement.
{"formula": "KGdP2O7·2H2O", "space_group": "P2_1/c", "property": "band gap", "method": {"name": "HSE06, without phonons or spin–orbit coupling", "program": "dft", "known_error": "In our tests on 19 crystals other than halides to which it gave over 6 eV, HSE06 missed the measured gap, mostly an edge of absorption, by 0.65 eV on average, and was usually too narrow."}, "notes": ["HSE06 with spin–orbit coupling isn't set up here for magnets.", "Coordinates of k are in the reciprocal axes of the conventional cell.", "The remaining notes are on the crystal's structure and ground state.", "r²SCAN can choose the wrong magnetic order, or give one to a crystal that really has none."], "caution": "The crystal's structure or ground state is in some doubt; see the notes after the results.", "structure": {"cell": {"a": 7.76, "b": 10.51, "c": 10.229, "beta": 93.01}, "sites": [["K", "4e", 0.2514, 0.2213, 0.1512], ["Gd", "4e", 0.2518, 0.6187, 0.3316], ["H", "4e", 0.1566, 0.6052, 0.0423], ["H", "4e", 0.291, 0.0076, 0.5441], ["H", "4e", 0.4219, 0.0776, 0.368], ["H", "4e", 0.4629, 0.192, 0.4577], ["P", "4e", 0.0316, 0.654, 0.6236], ["P", "4e", 0.3921, 0.6045, 0.6668], ["O", "4e", 0.0414, 0.7357, 0.2187], ["O", "4e", 0.0609, 0.6958, 0.4842], ["O", "4e", 0.1306, 0.0758, 0.8652], ["O", "4e", 0.1912, 0.5587, 0.666], ["O", "4e", 0.2259, 0.5497, 0.0991], ["O", "4e", 0.3772, 0.1252, 0.441], ["O", "4e", 0.4147, 0.7123, 0.765], ["O", "4e", 0.4253, 0.6461, 0.528], ["O", "4e", 0.4894, 0.014, 0.2122]], "relaxed_in": "r²SCAN", "starting_structure": "a calculated one from the Materials Project"}, "values": {"band_gap_eV": 6.83, "gap_type": "direct", "valence_top_at": "Γ", "conduction_bottom_at": "Γ", "least_direct_gap_eV": 6.83, "band_gap_with_spin_orbit_eV": null}, "ground_state": {"method": "r²SCAN", "program": "dft", "energy_above_hull_meV_per_atom": 21, "band_gap_eV": 5.08, "magnetic_order": "ferromagnetic", "kind_of_order_is_decided_in_this_method": false}, "notes_on_the_results": {"notes": ["Both edges belong to the majority spin.", "The valence bands are as high at the zone-boundary point k = (0.5, 0, 0), to within 0.01 eV.", "The remaining notes are on the crystal's structure and ground state.", "Learned potentials relaxed some other structures of this formula and put them higher, and DFT didn't calculate them, so one may still be lower.", "The magnetic order is undecided, since the lowest states are too close to rank with confidence."]}, "run_times": {"this_property": ["HSE06 single point with band energies (68 atoms, 8 k-points, bands at 4 k-points, spin-polarised): 81 s on 32 vCPUs (AMD EPYC)."]}}